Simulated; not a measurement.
{"formula": "ZnScAlO4", "space_group": "Imma", "property": "band gap under pressure", "method": {"name": "r²SCAN, from cells of slightly less and more volume with the shape and atoms relaxed, at 0 K", "program": "dft", "known_error": "In our tests of r²SCAN on nine mostly stiff crystals without moments, the gap's dE/d ln V was on average 1.0 eV from the measured one and its dE/dP 7 meV per GPa, though a soft crystal's error per GPa can be many times that."}, "notes": ["The remaining notes are on the crystal's structure and ground state.", "The gap in r²SCAN is typically 20 to 30% too narrow, by our tests."], "structure": {"cell": {"a": 5.839, "b": 6.059, "c": 8.416}, "sites": [["Zn", "4e", 0, 0.25, 0.6237], ["Sc", "4a", 0, 0, 0], ["Al", "4c", 0.25, 0.25, 0.25], ["O", "8h", 0, 0.0345, 0.248], ["O", "8i", 0.2387, 0.25, 0.0226]], "relaxed_in": "r²SCAN", "starting_structure": "a calculated one from the Alexandria database"}, "values": {"gap_slope_with_pressure_meV_per_GPa": 27.2, "gap_slope_with_log_volume_eV": -4.92, "least_direct_gap_slope_with_log_volume_eV": -4.92, "hydrostatic_bulk_modulus_GPa": 181}, "ground_state": {"method": "r²SCAN", "program": "dft", "energy_above_hull_meV_per_atom": 72, "band_gap_eV": 4.05, "magnetic_order": "none"}, "notes_on_the_results": {"notes": ["With 2% less and more volume (steps of 0.02 in ln V), and the shape and atoms relaxed, the pressure changes by +3.77 and −3.46 GPa, which is a bulk modulus of 181 GPa. Each 1% of volume changes a by 0.37%, b by 0.33% and c by 0.30%.", "The r²SCAN gap changes by +97 meV when squeezed and by −100 meV when stretched, so dE/d ln V is −4.92 eV and dE/dP is 27.2 meV per GPa.", "The gap stays direct, so the least direct gap has nearly the same slope."]}, "run_times": {"this_property": ["r²SCAN relaxation in a fixed cell, 6 runs (14 atoms, 288 k-points): from 8 s (2 steps) to 15 s (4 steps) on 16 vCPUs, summing to 70 s.", "r²SCAN single point with band energies, 3 runs (14 atoms, 4×4×4 k-mesh, bands at 55 k-points): 10 to 11 s each on 4 vCPUs (AMD EPYC), summing to 31 s.", "Together these used 21 vCPU-minutes."]}}